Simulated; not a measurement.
{"material": "amorphous Ge₉Se₉₁", "family": "selector and phase-change alloys", "design": {"base": "Se", "second": "Ge", "second_percent": 9, "third": null, "third_percent": 0, "fourth": null, "fourth_percent": 0}, "nominal_atomic_percent": {"Ge": 9.0, "Se": 91.0}, "method": "One cell of this glass, which learned potentials quenched from the melt and DFT then relaxed. One cell's values scatter about the glass's. The melts were cooled under a load, which was chosen to bring six trial glasses near their measured densities. So fast a quench leaves more disorder than a real glass has, and the composition may really crystallise or unmix. VASP then calculated the cells in r²SCAN+rVV10 at one k-point, without spin. A cell counts as relaxed if no force is over 0.15 eV/Å. A learned potential proposes how the ions follow a strain or a field, and directions in which it slides are pinned. That can leave one cell's modulus a fifth too high. The moduli are Voigt's averages, an upper bound. Neighbours are counted within 0.4 Å of the sum of their covalent radii but not across four-membered rings, and their means are over the atoms. The mean bond length averages each kind of bond's median. The formation energy is from the elements' crystals and molecules, whose runs had their own cutoff and k-meshes, with no correction. The electrons' responses are plain r²SCAN's. The spectrum is of independent electrons on a finer mesh, with the empty bands raised by HSE06's shift. Tauc's line is fitted where α is 100,000 to 400,000 per cm. The index is at 1550 nm, from that spectrum alone. The index leaves out the defects' absorption, below the Tauc gap or under 0.25 eV in r²SCAN. A nearly gapless cell's index can be a fifth from the others'.", "check_against_measurements": {"summary": "Against measurements on chalcogenide films and glasses, this method's mean error, and its root-mean-square error in a change, were: density 3% low and 4% (32 cases, and 1 with no value); Young's modulus 14% low and 20% (32 cases); index 7% high and 11% (18 cases); dielectric constant κ 4% high and 24% (8 cases, and 2 with no value); Tauc gap 22% low and 29% (27 cases). Over amorphous materials of all sorts, they were 1% high and 2% for 50 bond lengths, and 1% high and 13% for 53 coordination numbers. Between like materials the Tauc gap did no better than predicting no change. There were too few cases to judge dielectric constant κ. No formation energy or thermal conductivity was compared.", "properties": {"density": {"bar": "met", "least_change_taken_as_resolved": "10%"}, "Young's modulus": {"bar": "missed, with an error in a change of 20%, against a bar of 13% and 44% for predicting no change", "least_change_taken_as_resolved": "22%"}, "refractive index": {"bar": "missed, with an error in a change of 11%, against a bar of 3.5% and 22% for predicting no change", "least_change_taken_as_resolved": "13%"}, "mean bond length": {"bar": "missed, with an error in a change of 2.7% among films, against a bar of 2% and 22% for predicting no change", "least_change_taken_as_resolved": "4%"}, "mean coordination number": {"bar": "missed, with an error in a change of 13% (15% among films), against a bar of 10% and 69% for predicting no change", "least_change_taken_as_resolved": "17%"}}, "failed": {"Tauc gap, between like materials": "an error in a change of 29%, against a bar of 9% and 24% for predicting no change"}}, "atoms_in_the_cell": {"Ge": 9, "Se": 91}, "density_g_per_cm3": 4.184, "youngs_modulus_gpa": 11.264, "mean_coordination": 2.18, "mean_bond_length_angstrom": 2.369, "formation_energy_ev_per_atom": 0.011, "static_dielectric_constant": 8.377, "refractive_index": 2.583, "tauc_gap_ev": 1.465, "bulk_modulus_gpa": 10.124, "shear_modulus_gpa": 4.284, "electronic_dielectric_constant": 6.684, "hse06_gap_between_levels_at_gamma_ev": 1.839, "failures": [], "structure_from_the_learned_potential": {"cubic_cell_side_angstrom": 14.634, "positions_angstrom": {"Ge": [[0.785, 11.734, 14.557], [6.713, 2.543, 13.9], [11.682, 6.857, 4.671], [11.46, 4.42, 11.053], [4.593, 1.653, 1.407], [9.137, 6.18, 11.96], [7.341, 8.938, 2.296], [13.719, 2.301, 10.714], [3.185, 2.806, 4.613]], "Se": [[4.71, 9.978, 4.386], [1.442, 1.638, 5.826], [3.057, 8.627, 13.263], [5.259, 7.8, 7.506], [0.894, 1.667, 12.123], [11.498, 5.81, 2.565], [8.762, 13.757, 12.07], [0.54, 5.641, 6.954], [3.002, 10.544, 7.218], [13.157, 11.373, 7.169], [14.244, 5.461, 13.703], [9.712, 8.77, 1.928], [13.936, 0.75, 8.928], [0.991, 1.069, 2.514], [6.461, 12.718, 9.406], [11.738, 2.264, 12.025], [14.286, 9.951, 8.654], [9.297, 13.522, 1.058], [13.38, 8.484, 5.039], [10.602, 10.741, 2.931], [13.716, 4.856, 2.617], [3.108, 12.232, 14.328], [7.009, 9.782, 4.516], [0.617, 7.102, 5.076], [6.144, 10.337, 0.763], [6.392, 5.962, 8.428], [11.085, 10.943, 11.932], [2.477, 6.155, 8.187], [1.998, 7.153, 10.233], [11.798, 6.84, 7.974], [9.683, 7.79, 7.557], [0.141, 10.686, 2.0], [7.965, 8.138, 11.33], [9.809, 11.421, 8.612], [4.204, 4.192, 6.254], [9.156, 1.865, 3.419], [8.594, 14.227, 4.063], [7.21, 14.36, 5.928], [3.503, 10.813, 12.492], [5.102, 7.544, 13.62], [2.264, 1.902, 8.053], [10.617, 9.699, 9.98], [4.864, 1.339, 3.744], [11.298, 1.542, 2.615], [4.458, 12.21, 3.492], [4.362, 13.771, 9.165], [6.247, 0.406, 0.217], [2.442, 0.824, 0.686], [11.28, 12.123, 1.239], [6.726, 9.581, 7.729], [13.448, 4.455, 9.755], [13.654, 3.77, 0.563], [12.337, 0.329, 5.797], [8.928, 3.362, 14.282], [5.674, 6.018, 3.99], [12.996, 9.325, 13.959], [4.556, 2.255, 7.562], [5.865, 7.062, 11.427], [6.413, 2.594, 11.538], [11.48, 6.43, 12.314], [0.398, 13.655, 3.519], [1.608, 11.145, 9.058], [3.352, 6.264, 3.719], [1.752, 13.314, 5.456], [11.768, 12.698, 8.492], [2.469, 5.068, 11.414], [14.278, 8.542, 1.124], [2.434, 4.235, 2.858], [4.01, 14.32, 11.428], [9.782, 8.222, 5.177], [8.924, 11.545, 12.652], [6.341, 12.236, 2.135], [9.995, 0.145, 13.902], [13.969, 13.632, 14.352], [1.989, 5.486, 13.627], [14.593, 14.121, 12.146], [9.214, 4.508, 10.27], [11.804, 5.154, 6.323], [0.183, 10.234, 12.764], [4.142, 2.011, 11.561], [6.692, 6.66, 2.0], [6.049, 10.475, 9.849], [12.03, 1.599, 7.701], [8.448, 0.073, 7.902], [5.102, 3.791, 0.502], [7.347, 3.118, 6.259], [1.674, 10.868, 5.348], [8.179, 5.584, 14.053], [7.925, 5.316, 6.719], [9.245, 2.254, 7.495], [12.813, 2.14, 4.317]]}}, "structure_relaxed_by_dft": {"cubic_cell_side_angstrom": 14.599, "positions_angstrom": {"Ge": [[0.816, 11.872, 14.472], [6.723, 2.491, 13.847], [11.64, 6.842, 4.564], [11.488, 4.51, 11.097], [4.568, 1.687, 1.421], [9.064, 6.209, 11.944], [7.307, 8.912, 2.318], [13.791, 2.443, 10.662], [3.177, 2.888, 4.631]], "Se": [[4.697, 10.025, 4.399], [1.433, 1.725, 5.866], [3.037, 8.801, 13.218], [5.336, 7.465, 7.549], [0.98, 1.832, 12.11], [11.5, 5.86, 2.422], [8.454, 13.564, 11.93], [0.414, 5.715, 6.99], [3.08, 10.435, 7.137], [13.346, 11.525, 7.227], [14.187, 5.518, 13.727], [9.647, 8.754, 1.754], [14.0, 0.94, 8.847], [0.915, 1.151, 2.588], [6.397, 12.493, 9.342], [11.803, 2.313, 11.968], [14.294, 9.715, 8.403], [9.412, 13.483, 0.907], [13.314, 8.477, 4.987], [10.655, 10.665, 2.757], [13.655, 4.782, 2.604], [3.141, 12.41, 14.259], [6.998, 9.722, 4.549], [0.544, 7.021, 5.036], [6.015, 10.253, 0.812], [6.612, 5.738, 8.49], [10.751, 10.683, 12.136], [2.364, 6.435, 8.151], [1.958, 7.337, 10.242], [11.652, 6.838, 7.862], [9.555, 7.761, 7.401], [0.272, 10.762, 1.953], [7.775, 8.099, 11.31], [9.971, 11.316, 8.62], [4.215, 4.248, 6.276], [9.088, 1.783, 3.265], [8.515, 14.142, 3.93], [7.184, 14.23, 5.839], [3.65, 10.958, 12.466], [4.976, 7.543, 13.67], [2.315, 1.903, 8.084], [10.5, 9.543, 10.093], [4.837, 1.386, 3.771], [11.295, 1.416, 2.664], [4.515, 12.276, 3.551], [4.38, 13.68, 9.006], [6.195, 0.387, 0.24], [2.401, 0.861, 0.761], [11.353, 12.028, 1.043], [6.533, 9.433, 7.816], [13.475, 4.637, 9.806], [13.636, 3.715, 0.534], [12.091, 0.421, 5.947], [8.924, 3.358, 14.274], [5.678, 5.971, 4.004], [13.182, 9.228, 13.935], [4.62, 2.266, 7.502], [5.725, 6.931, 11.517], [6.524, 2.506, 11.466], [11.392, 6.528, 12.354], [0.366, 13.707, 3.609], [1.691, 10.625, 9.126], [3.393, 6.302, 3.633], [1.744, 13.384, 5.521], [11.933, 12.579, 8.752], [2.44, 5.189, 11.361], [14.576, 8.58, 1.081], [2.468, 4.26, 2.802], [3.965, 14.293, 11.248], [9.711, 8.175, 5.006], [8.576, 11.404, 12.699], [6.356, 12.194, 2.115], [9.861, 0.082, 13.615], [13.962, 13.789, 14.32], [1.959, 5.616, 13.58], [14.581, 14.271, 12.102], [9.255, 4.525, 10.277], [11.729, 5.126, 6.232], [0.194, 10.395, 12.663], [4.224, 2.009, 11.376], [6.821, 6.571, 2.067], [5.765, 10.313, 9.922], [11.834, 1.651, 7.876], [8.533, 14.342, 7.742], [5.105, 3.791, 0.431], [7.391, 2.877, 6.317], [1.655, 10.897, 5.392], [8.112, 5.545, 14.022], [8.087, 5.104, 6.745], [9.064, 2.07, 7.814], [12.667, 2.188, 4.416]]}}, "run_times": ["melt and quench on a learned NEP in LAMMPS, and an anneal on PET-MAD-S 1.6, 6 runs (100 atoms): 666 to 1,115 s each on 4 vCPUs (AMD EPYC, Intel Xeon).", "r²SCAN+rVV10 relaxation in VASP, 6 runs (100 atoms): 445 to 2,414 s each on 16 vCPUs (AMD EPYC, Intel Xeon).", "r²SCAN response to a field in VASP, 4 runs (100 atoms): 1,702 to 2,681 s each on 16 vCPUs (AMD EPYC).", "r²SCAN+rVV10 force constants in VASP, 4 runs (100 atoms): 640 to 762 s each on 16 vCPUs (AMD EPYC).", "r²SCAN+rVV10 elastic constants in VASP, 6 runs (100 atoms): 653 to 1,167 s each on 16 vCPUs (AMD EPYC, Intel Xeon).", "HSE06 levels in VASP, 4 runs (100 atoms): 159 to 277 s each on 16 vCPUs (AMD EPYC).", "r²SCAN optical spectrum in VASP, 4 runs (100 atoms): 412 to 690 s each on 16 vCPUs (AMD EPYC, Intel Xeon)."]}